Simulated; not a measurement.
{"film": "amorphous In–Ga oxide (In:Ga = 1:2)", "defect": "one added H", "method": "Plane-wave PAW DFT in VASP 6.6.1, with the potentials In_d, Ga_d_GW, Zn, O and H, at 450 eV, in a periodic amorphous cell of about 72 metal atoms, made self-consistent at the one k-point (¼, ¼, ¼). Each run begins with a rough one in PBEsol, which in a charged cell gives a BRMIX warning, as it starts from neutral atoms. Every run is a single point at a structure that r²SCAN relaxed in our DFT code, in a cell that a learned potential had quenched. A defect's structure is a minimum from a search about one site. It needn't be the lowest there, nor its charge the stable one. The cell has one defect for about 100 O, and a uniform background cancels any charge. Its O are matched to the perfect film's by the least movement, which also names any vacant site, and a distance from the defect is from the nearest of that site and its H. r²SCAN and LAK are meta-GGAs, and HSE06 is a screened hybrid. A quadrupole coupling, as NMR sees it, is C_Q = eQV_zz/h, where V_zz is the largest principal value in size of the electric field gradient at the nucleus, with the atoms at rest and no spin. η is that tensor's asymmetry, from 0 to 1, and near 1 the sign of C_Q means little. Q is 2.85783 for ²H, −25.58 for ¹⁷O, 772 for ¹¹⁵In, 107 for ⁷¹Ga and 122 for ⁶⁷Zn, in mb (Pyykkö, Mol. Phys. 116, 1328, 2018), the last good to 8%. The cores are frozen, so their polarisation is left out. The atoms described are any H, any hydroxyl's O, the nearest metal to any H on metal and, where electrons are trapped, the nearby metal or pair of metals whose spheres gain most s electrons in r²SCAN. Beside an H, those must also match the metals that hold the electrons in our DFT code. If that leaves no O or no metal, the most changed one is added, which is that within 4 Å whose 1s level the defect moves most, up or down. In, Ga and Zn count as bonded to O within 2.65, 2.35 and 2.5 Å, and to H within 2.45, 2.2 and 2.25, and H to O within 1.3.", "film's_making": "The film is modelled by 8 cubic, periodic and stoichiometric cells of 180 atoms, with no surface and no hydrogen of their own. A learned potential cooled each from a melt, at 10 K/ps from 1,900 to 700 K, at no pressure. r²SCAN relaxed the cells to zero pressure, though a cube keeps a shear stress of about 1 GPa, and aged them: it put a vacancy (neutral, and +2) or a proton at each O, or a hydride beside each metal atom, relaxed, undid that and relaxed again, and kept any form that was over 0.04 eV lower with no O–O or metal–metal bond. A wider search can still find lower ones. A sputtered or ALD film isn't made so, and its structure may differ.", "known_errors": "Against PySCF's r²SCAN with all electrons in 11 small molecules, the gradients at In, Ga and Zn were on average 10 to 12% too small with the usual potentials, and 2 to 4% with semicore ones, which free the next s and p shells. With either they were about 4% too small at O, and 3% too large at H. In four cells of amorphous InGaZnO₄, semicore potentials raised In's by 10%, Ga's by 9% and Zn's by 4%. No value here is corrected for that. In five defects' cells with the usual potentials, a cutoff of 600 eV or four k-points moved an element's in r²SCAN by under 1% on average. No larger cell was tried, and no second code has repeated a film.", "lab_check": "Against seven measured couplings of Zn, Ga and O in crystalline oxides and hydroxides, r²SCAN's median miss was 20%, which misses our bar of 15%, LAK's 20% and HSE06's 18%. r²SCAN's were 20 to 26% too small at three Ga, 43% at the one Zn, and up to 17% too large at three O. With semicore potentials, which we tried afterwards, its median miss was 18%. We found none at In or H, or in a film.", "series": "Quadrupole couplings: added H atoms in amorphous In–Ga oxide (In:Ga = 1:2)", "cell": {"name": "cell 8, site 95", "atoms_with_no_defect": "In24 Ga48 O108", "side_Å": 13.18, "film's_density_g/cm³": 5.82}, "charge": "+1", "hydrogen_is": "a hydroxyl", "atoms_within_4_Å_of_the_defect_or_described_below,_by_their_numbers_in_this_cell,_xyz_in_Å": "H 180: 0.00 0.00 0.00; O 95: 0.49 -0.31 -0.78; O 126: -0.80 -0.73 1.95; O 145: -1.85 1.38 0.86; Ga 41: 0.11 0.45 -2.44; O 104: 0.94 2.40 1.11; In 16: -2.46 -1.29 0.66; In 17: 2.29 -1.68 -0.44; Ga 37: 2.46 1.64 0.44; O 135: -0.07 2.43 -1.81; O 153: -2.97 -0.07 -0.94; O 82: -1.45 -2.75 -0.55; O 133: 3.08 -0.11 0.70; Ga 46: 0.48 -1.93 2.48; In 23: -0.85 3.07 0.18; O 103: 1.30 -2.74 1.01; Ga 28: -1.77 0.78 2.64; O 86: 2.67 1.81 -1.34; O 125: -0.06 -1.45 -3.23; Ga 62: -1.27 -2.60 -2.37; Ga 68: -3.45 1.60 -0.13; O 177: -1.41 1.01 -3.45; O 87: 2.76 -1.24 -2.43", "about_this_form": ["This form is a minimum in r²SCAN, but not in HSE06. Relaxing it in HSE06 in our DFT code led to another structure, with a move of 0.9 Å. All values here, HSE06's included, are at r²SCAN's structure."], "nuclei": [{"nucleus": "²H of atom 180", "is": "a hydroxyl's H", "neighbours_(and_how_many_O_each_metal_has)": "nearest O at 0.973 and 2.23 Å; its O has Ga at 1.86 Å (5 O), In at 2.28 Å (5 O)", "C_Q_MHz": {"r²SCAN": 0.272, "LAK": 0.272, "HSE06": 0.273}, "η": {"r²SCAN": 0.06, "LAK": 0.06, "HSE06": 0.06}}, {"nucleus": "¹⁷O of atom 95", "is": "a hydroxyl's O", "neighbours_(and_how_many_O_each_metal_has)": "Ga at 1.86 Å (5 O), In at 2.28 Å (5 O); H at 0.973 Å", "from_the_defect_Å": 0.97, "in_the_perfect_film": "Ga at 1.82 Å (5 O), In at 2.10 Å (5 O), In at 2.21 Å (5 O)", "moved_from_there_Å": 0.1, "in_the_perfect_film_in_r²SCAN": {"C_Q_MHz": 5.27, "η": 0.48}, "C_Q_MHz": {"r²SCAN": 7.49, "LAK": 7.33, "HSE06": 7.62}, "η": {"r²SCAN": 0.76, "LAK": 0.84, "HSE06": 0.75}}, {"nucleus": "¹¹⁵In of atom 16", "is": "the most changed metal within 4 Å", "neighbours": "O at 2.07, 2.12, 2.14, 2.19 and 2.26 Å; nearest metal Ga at 2.95 Å", "from_the_defect_Å": 2.86, "in_the_perfect_film": "O at 2.07, 2.08, 2.10, 2.14 and 2.21 Å; nearest metal Ga at 2.97 Å", "moved_from_there_Å": 1.3, "in_the_perfect_film_in_r²SCAN": {"C_Q_MHz": -187, "η": 0.95}, "C_Q_MHz": {"r²SCAN": 202, "LAK": 199, "HSE06": 211}, "η": {"r²SCAN": 0.84, "LAK": 0.84, "HSE06": 0.85}}], "other_atoms_within_4_Å": {"columns": "the atom (and its neighbours), its distance from the defect in Å, C_Q in MHz in the perfect film in r²SCAN, the same here in r²SCAN, LAK and HSE06, and η here in r²SCAN", "rows": ["O 126 (InGa2) 2.23 5.56 5.10 4.77 5.29 0.20", "O 145 (InGa2, was In2Ga2) 2.47 1.29 3.88 3.61 4.05 0.33", "Ga 41 (5 O) 2.48 -27.0 -17.2 -17.2 -17.8 0.66", "O 104 (InGa2) 2.81 5.66 5.42 4.95 5.67 0.70", "In 17 (5 O) 2.87 173 -219 -218 -232 0.76", "Ga 37 (4 O) 2.99 21.9 21.0 21.1 21.8 0.43", "O 135 (InGa3) 3.03 -2.05 -1.62 -1.54 -1.73 0.73", "O 153 (InGa2) 3.11 4.71 3.92 3.59 4.13 0.45", "O 82 (InGa2) 3.16 5.59 -4.53 -4.37 4.66 1.00", "O 133 (InGa2) 3.16 5.19 5.13 4.72 5.42 0.35", "Ga 46 (4 O) 3.18 -17.9 17.4 17.5 18.1 0.91", "In 23 (6 O) 3.19 167 188 187 197 0.93", "O 103 (In2Ga) 3.20 5.43 5.70 5.25 5.96 0.07", "Ga 28 (5 O) 3.27 16.8 22.3 22.4 22.9 0.61", "O 86 (InGa2) 3.50 4.75 4.85 4.52 5.05 0.74", "O 125 (InGa3) 3.54 3.48 3.46 3.24 3.59 0.38", "Ga 62 (4 O) 3.74 -12.1 -12.4 -12.5 -13.0 0.47", "Ga 68 (5 O) 3.80 14.8 11.8 11.9 12.0 0.65", "O 177 (InGa2) 3.86 4.23 4.29 4.00 4.52 0.63", "O 87 (In2Ga) 3.88 5.19 5.45 5.09 5.66 0.20"]}, "run_times": ["r²SCAN ground state, with core levels and field gradients, in VASP, 2 runs (180 to 181 atoms): 536 to 852 s each on 16 vCPUs (AMD EPYC).", "LAK ground state, with core levels and field gradients, in VASP (181 atoms): 1,029 s on 16 vCPUs (AMD EPYC).", "HSE06 ground state, with core levels and field gradients, in VASP (181 atoms): 3,600 s on 16 vCPUs (AMD EPYC)."]}